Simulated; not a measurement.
{"formula": "Ba4AgI5", "space_group": "Immm", "property": "Bader charges", "method": {"name": "r²SCAN+rVV10, with Bader's analysis of the density", "program": "our DFT code", "known_error": "In our tests on over 100 crystals, our DFT code's and VASP's mean charges of an element differed by 0.01 e in the median, and by about 0.3 e at most, in perchlorates, where our DFT code's match a calculation with all the electrons."}, "notes": ["Sites are numbered by element in the order of the structure's list, and are given only where an element's atoms differ by 0.05 e or more.", "A Bader charge is not an oxidation state: in a salt it's usually smaller, and in an alloy it also counts how the atoms share the space.", "Our own script averages the atoms' charges, and gives any maximum of the density on a bond between two like atoms of a non-metal or metalloid to those atoms.", "Electrons between the atoms, as in an electride, count as an atom's unless the density has a maximum there.", "The values leave out spin–orbit coupling.", "The remaining notes are on the crystal's structure and ground state.", "Without a U, r²SCAN+rVV10 can turn an insulating oxide or halide with moments into a metal.", "r²SCAN+rVV10 can give a metal moments that are too large, or that the real one lacks, and can choose the wrong order."], "caution": "The crystal's structure or ground state is in some doubt; see the notes after the results.", "structure": {"cell": {"a": 5.041, "b": 9.127, "c": 20.203}, "sites": [["Ag", "2a", 0, 0, 0], ["Ba", "4h", 0, 0.2647, 0.5], ["Ba", "4i", 0, 0, 0.1834], ["I", "2d", 0.5, 0, 0.5], ["I", "8l", 0, 0.2329, 0.3299]], "relaxed_in": "r²SCAN+rVV10", "starting_structure": "a calculated one from the Alexandria database"}, "values": {"mean_charges_e": {"Ag": -1.51, "Ba": 1.37, "I": -0.8}, "charges_of_unlike_sites_e": {"Ba1": 1.3, "Ba2": 1.45}, "mean_basin_volumes_Å3": {"Ag": 52.3, "Ba": 31.0, "I": 55.4}}, "ground_state": {"method": "r²SCAN+rVV10", "program": "our DFT code", "energy_above_hull_meV_per_atom": 78, "magnetic_order": "ferromagnetic", "kind_of_order_is_decided_in_this_method": false}, "notes_on_the_results": {"notes": ["The basins leave out 3% of the cell, where the density is under 0.001 electrons per bohr³.", "The remaining notes are on the crystal's structure and ground state.", "The crystal's relaxation began in space group C2/m with 10 atoms in the primitive cell, and ended within 0.03 Å of the higher symmetry of space group Immm.", "The magnetic order is undecided, since a rougher run with opposed spins, which are slight within the atomic spheres, ended near or below parallel spins and wasn't followed up."]}, "run_times": {"this_property": ["Our DFT code, r²SCAN+rVV10 single point with Bader charges (10 atoms, 200 k-points, spin-polarised): 2.8 min on 16 vCPUs (Intel Xeon)."]}}